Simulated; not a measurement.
{"formula": "Zr3N4", "space_group": "I-43d", "property": "point defect", "of": {"defect": "Al on Zr's site"}, "method": {"name": "HSE06 supercell at one k-point, with the atoms held where r²SCAN left them after a search in PBEsol, and corrected for its size", "program": "VASP 6.6.1, with our DFT code for the band gap and the permittivities, and pydefect 0.10.1 for the correction", "known_error": "Only two deep acceptors' levels were checked, which were 0.06 and 0.13 eV deeper than measured."}, "notes": ["Charges from +1 to −1 were calculated, in a supercell of 56 atoms whose images lie 9.6 Å apart. There, at one mean-value k-point, away from Γ, VASP relaxed eight defect structures with PBEsol, and then, with r²SCAN, the best at each charge that the defect held. A relaxation stops, often at its first step in the second functional, once it is predicted to gain under 4 meV more in the first or 8 meV in the second, and that gain is counted. One that runs out of steps may have up to 50 meV left. The size correction (after Kumagai and Oba) uses a static permittivity of 44.", "This Al has no valence electron left to give once the defect's charge is −1, so at +1 the further holes are on the host's atoms, some of which may have formed a new bond. Only the nearest neighbours are listed, so longer bonds may be left out.", "The remaining notes are on the crystal's structure and ground state.", "The measured crystal that matches it was made under high pressure, and may be only metastable at normal pressure.", "A real form can lie above another if it is made at high pressure or temperature. DFT can also misrank two forms, as r²SCAN puts rutile above anatase, and hcp Co above bcc."], "caution": "The crystal's structure or ground state is in some doubt; see the notes after the results.", "structure": {"cell": {"a": 6.776}, "sites": [["Zr", "12a", 0.375, 0, 0.25], ["N", "16c", 0.0647, 0.0647, 0.0647]], "relaxed_in": "r²SCAN", "starting_structure": "a measured one from the Crystallography Open Database"}, "values": {"host_band_gap_eV": 1.56, "stable_charges": [1, -1], "transition_levels": [{"charges": "+1/-1", "above_valence_band_eV": 0.27, "below_conduction_band_eV": 1.3}]}, "ground_state": {"method": "r²SCAN", "program": "our DFT code", "energy_above_hull_meV_per_atom": 61, "magnetic_order": "none"}, "notes_on_the_results": {"notes": ["VASP then ran HSE06 on two of the defect's structures and on the perfect cell, with the atoms held. Those are the states that were stable in r²SCAN or might become so, and the hybrid hasn't tested any other charge. The valence-band top is the perfect cell's highest level, moved by r²SCAN's step from its k-point to the true top, and the gap of 1.6 eV is HSE06's by our DFT code.", "As the Fermi level rises through the gap, the defect's charge goes from +1 to −1. (+1/−1) lies 0.27 eV above the valence-band top and 1.30 eV below the conduction-band bottom. It takes more than one electron at once (negative U), and there the charge 0 lies 0.26 eV higher by a hydrogen-like estimate.", "Counting from the valence-band top, the study from r²SCAN's energies, in the same gap, has (+1/−1) at 0.19 eV.", "At a charge of −1, it has 8 N at 2.04 to 2.62 Å, where Zr had 8 N at 2.22 to 2.49 Å. At a charge of +1, it has 5 N at 1.91 to 2.14 Å, where Zr had 8 N at 2.22 to 2.49 Å (of which 3 N are now 2.46 to 2.99 Å away), and lies 0.4 Å off the site, and one N atom has moved 1.5 Å off its site.", "The remaining notes are on the crystal's structure and ground state.", "The crystal lies 61 meV per atom above another structure of this formula, one from the Materials Project in space group Pnma.", "At its size, the gap in r²SCAN is typically 20 to 40% too narrow, by our tests, and can be under half the real one."]}, "run_times": {"this_property": ["Our DFT code, r²SCAN single point (14 atoms, 4×4×4 k-mesh): 8 s on 4 vCPUs (AMD EPYC).", "Our DFT code, HSE06 single point with band energies (14 atoms, 5×5×5 k-mesh, bands at 1 k-point): 42 s on 16 vCPUs (AMD EPYC).", "Our DFT code, r²SCAN single point with band energies (14 atoms, 5×5×5 k-mesh, bands at 4 k-points): 7 s on 4 vCPUs (AMD EPYC).", "Our DFT code, r²SCAN DFPT Γ-point phonons, permittivity and Born charges with their ground state (14 atoms, 6×6×6 k-mesh, further k-points of its own for the field's response): 42 s on 16 vCPUs (AMD EPYC).", "pydefect, finite-size charge corrections, 9 runs: 2 to 3 s each on 4 vCPUs, summing to 20 s.", "Its runs, timed or not, include those on the perfect crystal, and the semilocal search for the defect's structures."]}}